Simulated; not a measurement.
{"formula": "DyCo6Ge6", "space_group": "P6/mmm", "property": "phonon-limited electrical resistivity", "method": {"name": "An attempt at harmonic phonons and their coupling to each spin's electrons by linear response in PBEsol, without spin–orbit coupling", "program": "our DFT code", "known_error": "It leaves out magnons and disorder of the spins, and in our tests it gave 0.24 to 0.79 times the measured resistivities of seven magnets that are ordered at 300 K, and Fe's current a polarisation of 21%, against 77% measured in a film (arXiv:2412.20531), but no crystal in those tests has 4f moments."}, "notes": ["It's in PBEsol since we don't run r²SCAN's linear response on magnets.", "The remaining notes are on the crystal's structure and ground state.", "Dy is calculated as trivalent, with its 4f electrons held in the core, so their moment and levels are left out. Its PAW file is pslibrary's, regenerated with an added f projector that was set by agreement with VASP.", "r²SCAN puts the magnetic metals Cr, Fe and Co too low in energy beside many of their compounds, so one that has been made can seem unstable, most of all where that element is among its competing phases.", "r²SCAN can give a metal moments that are too large, or that the real one lacks, and can choose the wrong order."], "caution": "The crystal's structure or ground state is in some doubt; see the notes after the results.", "values": {"resistivity_300K_microohm_cm": null}, "structure": {"cell": {"a": 5.067, "c": 7.781}, "sites": [["Dy", "1a", 0, 0, 0], ["Co", "6i", 0.5, 0, 0.2511], ["Ge", "2c", "1/3", "2/3", 0], ["Ge", "2d", "1/3", "2/3", 0.5], ["Ge", "2e", 0, 0, 0.3454]], "relaxed_in": "r²SCAN", "starting_structure": "a calculated one from the Materials Project"}, "ground_state": {"method": "r²SCAN", "program": "our DFT code", "energy_above_hull_meV_per_atom": 78, "magnetic_order_without_4f_moments": "antiferromagnetic"}, "notes_on_the_results": {"notes": ["No value is given. PBEsol loses its moments, so the response would be of another state than the ground state's. Either state may be the real one.", "The remaining notes are on the crystal's structure and ground state.", "Another structure of this formula, one built by analogy with a form of DyFe₆Ge₆, in space group Cmc2_1, lies 5 meV per atom below the crystal."]}, "run_times": {"this_property": ["Our DFT code, PBEsol single point (13 atoms, 63 k-points, spin-polarised): 1.7 min on 4 vCPUs (Intel Xeon).", "Our DFT code, PBEsol single point (13 atoms, 600 k-points, spin-polarised): 70 s on 16 vCPUs (AMD EPYC).", "Our DFT code, PBEsol relaxation, 2 runs (13 atoms): 23 s (600 k-points, 2 steps) and 72 s (240 k-points, 8 steps) on 16 vCPUs.", "Together these used 51 vCPU-minutes."]}}